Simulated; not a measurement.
{"formula": "SiC", "space_group": "R3m", "property": "a calculation that gave no result", "of": {"calculation": "a switching path"}, "method": {"name": "a switching path, for the crystal as relaxed in r²SCAN", "program": "Our DFT code for the ground state"}, "notes": ["The remaining notes are on the crystal's structure and ground state.", "The gap in r²SCAN is typically 20 to 30% too narrow, by our tests."], "caution": "The crystal's structure or ground state is in some doubt; see the notes after the results.", "structure": {"cell": {"a": 3.078, "c": 128.457}, "sites": [["Si", "3a", 0, 0, 0], ["Si", "3a", 0, 0, 0.0392], ["Si", "3a", 0, 0, 0.0784], ["Si", "3a", 0, 0, 0.1177], ["Si", "3a", 0, 0, 0.1569], ["Si", "3a", 0, 0, 0.1961], ["Si", "3a", 0, 0, 0.2353], ["Si", "3a", 0, 0, 0.2745], ["Si", "3a", 0, 0, 0.3138], ["Si", "3a", 0, 0, 0.3922], ["Si", "3a", 0, 0, 0.4706], ["Si", "3a", 0, 0, 0.549], ["Si", "3a", 0, 0, 0.6275], ["Si", "3a", 0, 0, 0.6863], ["Si", "3a", 0, 0, 0.7647], ["Si", "3a", 0, 0, 0.8432], ["Si", "3a", 0, 0, 0.9216], ["C", "3a", 0, 0, 0.0147], ["C", "3a", 0, 0, 0.0539], ["C", "3a", 0, 0, 0.0931], ["C", "3a", 0, 0, 0.1324], ["C", "3a", 0, 0, 0.1716], ["C", "3a", 0, 0, 0.2108], ["C", "3a", 0, 0, 0.25], ["C", "3a", 0, 0, 0.2892], ["C", "3a", 0, 0, 0.3285], ["C", "3a", 0, 0, 0.4069], ["C", "3a", 0, 0, 0.4854], ["C", "3a", 0, 0, 0.5638], ["C", "3a", 0, 0, 0.6422], ["C", "3a", 0, 0, 0.701], ["C", "3a", 0, 0, 0.7795], ["C", "3a", 0, 0, 0.8579], ["C", "3a", 0, 0, 0.9363]], "relaxed_in": "r²SCAN", "starting_structure": "a measured one from the Crystallography Open Database"}, "ground_state": {"method": "r²SCAN", "program": "our DFT code", "energy_above_hull_meV_per_atom": 0, "magnetic_order": "none"}, "notes_on_the_results": {"notes": ["The polarisation would be the change from a reference, a non-polar structure halfway to the reversed crystal, and each near one that DFT was given couldn't be relaxed, or changed too far as it relaxed. The search went on to far references, which take a large shear, or a shift of over 1.2 Å for some atom or 0.56 Å as a root mean square, but any that DFT was given couldn't be relaxed, or changed too far as it relaxed. Of four far references that were found, DFT was given only the nearest two.", "The remaining notes are on the crystal's structure and ground state.", "Another structure of this formula is level with the crystal within the error of its estimate. The estimate rests on a stored DFT result in VASP's r²SCAN, shifted by a fit to the scale of our DFT code's r²SCAN. Only the shift depends on a structure that a learned potential relaxed."]}, "run_times": {"this_calculation": ["Our DFT code, r²SCAN relaxation, 20 runs (34 atoms): from 22 s (100 k-points, 4 steps) to 1.7 min (100 k-points, 13 steps) on 16 vCPUs (AMD EPYC), summing to 16 min.", "Our DFT code, r²SCAN single point, 4 runs (34 atoms): from 15 s (144 k-points) to 27 s (256 k-points) on 16 vCPUs (AMD EPYC), summing to 89 s.", "The learned potential PET-OMat, screening of polarisation-switching paths (34 atoms, 4 paths): 58 s on 4 vCPUs (AMD EPYC).", "Together these used 4.7 vCPU-hours."]}}